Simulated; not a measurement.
{"formula": "MgPaBr6", "space_group": "C2/m", "property": "effective masses", "method": {"name": "r²SCAN+rVV10 without spin–orbit coupling or phonons, as the bare bands' conductivity masses, averaged over each edge's carriers at 300 K", "program": "The DFT code and BoltzTraP2 26.3.1"}, "notes": ["A carrier's mass is the harmonic mean over directions.", "The distance to the next band is the least at one k-point, among the states within 0.1 eV of the edge.", "A density-of-states mass is that of one band with both spins which would hold as many carriers.", "The moments are held in their order, which a real crystal may have lost at 300 K. Another order, even of nearly the same energy, can halve or double a heavy mass.", "Values are capped at 50 mₑ. A heavier mass is only rough, and the interpolation's noise can make it far too light.", "In reality an actinide's 5f bands are much changed by spin–orbit coupling and by correlation, which are left out, so the figures for any edge that is made of them are only a rough guide.", "Coordinates of k are in the reciprocal axes of the conventional cell.", "The remaining notes are on the crystal's structure and ground state.", "Few compounds of Pa have been made, so a missing competing phase is likelier than usual.", "A partly filled 5f shell has several states in r²SCAN, and a calculation can end in one that is up to 0.1 eV per atom above the lowest, with another gap and another ranking of the magnetic orders.", "r²SCAN puts the filled 5f levels of protactinium too high and the empty ones too low, so the real gap may be much wider than r²SCAN's, as it was by 1.5 to 2 eV in our tests of three dioxides.", "With spin–orbit coupling a gap in r²SCAN+rVV10 is usually too narrow, so it needn't be nearer the real one than the gap without.", "r²SCAN+rVV10 can choose the wrong magnetic order, or give one to a crystal that really has none."], "caution": "Some of these results are doubtful; see the notes after them.", "structure": {"cell": {"a": 6.769, "b": 11.709, "c": 6.768, "beta": 108.32}, "sites": [["Mg", "2a", 0, 0, 0], ["Pa", "2d", 0, 0.5, 0.5], ["Br", "4i", 0.2493, 0, 0.7549], ["Br", "8j", 0.2349, 0.1615, 0.2385]], "relaxed_in": "r²SCAN+rVV10", "starting_structure": "a calculated one from the Alexandria database"}, "values": {"electron_mass_mₑ": 9.1, "electron_masses_by_direction_mₑ": {"along [101]": 3.4, "along [10−1]": 35, "along b": "over 50"}, "electron_mass_within_layers_mₑ": 6.2, "electron_density_of_states_mass_mₑ": 11, "effective_density_of_conduction_states_at_300_K_per_cm3": 9.1e+20, "conduction_bottom_at": "zone-boundary point k = (0, 1, 0.5)", "distance_to_the_next_conduction_band_of_its_spin_eV": 0.02, "distance_to_the_conduction_bottom_of_the_other_spin_eV": 0.47, "hole_mass_mₑ": "over 50", "hole_masses_by_direction_mₑ": {"along b": "over 50", "at 5° from a": "over 50", "at 5° from the normal to the ab plane": "over 50"}, "hole_mass_within_layers_mₑ": "over 50", "hole_density_of_states_mass_mₑ": 22, "effective_density_of_valence_states_at_300_K_per_cm3": 2.6e+21, "valence_top_at": "Γ", "distance_to_the_next_valence_band_of_its_spin_eV": 1.96, "distance_to_the_valence_top_of_the_other_spin_eV": 1.99}, "ground_state": {"method": "r²SCAN+rVV10", "program": "dft", "energy_above_hull_meV_per_atom": 42, "magnetic_order": "ferromagnetic", "kind_of_order_is_decided_in_this_method": false}, "notes_on_the_results": {"notes": ["The conduction band comes within 0.02 eV of its bottom at the zone-boundary point k = (0, 0, 0.5) too.", "Electrons, whose edge lies at the zone-boundary point k = (0, 1, 0.5): 3.42 mₑ along [101], 35.3 along [10−1] and 140 along b, with a harmonic mean of 9.15. Within the layers the mass runs from 3.42 mₑ along [101] to 35.3 along [10−1], with a harmonic mean of 6.23. Their band comes within 0.02 eV of that edge at the zone-boundary point k = (0, 0, 0.5), where the gap counts as direct. Their density-of-states mass, that of one band with both spins which would hold as many carriers as all their valleys do, is 11.0 mₑ. At the edge's own wavevector, the next band of its spin lies 0.12 eV higher. Among the states within 0.1 eV of the edge, that vertical distance falls to about 0.02 eV. The other spin's edge lies about 0.47 eV higher.", "The valence band comes within 0.02 eV of its top at the zone-boundary point k = (0, 0, 0.5) too.", "Holes, whose edge lies at Γ: 350 mₑ along b, 550 at 5° from a and 1600 at 5° from the normal to the ab plane, with a harmonic mean of 560. Within the layers the mass runs from 550 mₑ at 5° from a to 1600 at 5° from the normal to the ab plane, with a harmonic mean of 820. Their band comes within 0.02 eV of that edge at the zone-boundary point k = (0, 0, 0.5), where the gap counts as direct. Their density-of-states mass, that of one band with both spins which would hold as many carriers as all their valleys do, is 22.3 mₑ. At the edge's own wavevector, the next band of its spin lies 2.16 eV lower. Among the states within 0.1 eV of the edge, that vertical distance falls to about 1.96 eV. The other spin's edge lies about 1.99 eV lower.", "HSE06 puts the conduction bottom near k = (0.33, 0.33, −0.33), so the electrons' masses may differ from these.", "HSE06 puts the valence top near k = (0.33, 0.33, −0.33), so the holes' masses may differ from these.", "The gap of these bands, 1.16 eV, is well under HSE06's, 3.24, so their edges may be other states than the real ones, or have other shapes.", "The remaining notes are on the crystal's structure and ground state.", "The ground state's moments on protactinium are the spins alone, without the orbital moments that spin–orbit coupling brings. The real moments on protactinium, and their order, may be quite different, or they may vanish.", "The magnetic order is undecided, since the lowest states are too close to rank with confidence.", "The gap depends on the order: in r²SCAN+rVV10 and on the same k-points, another state, with opposed spins and no net moment, has a gap that is 0.06 eV wider."], "on_the_method": {"known_error": "We have no test on magnets or on bands as narrow as its electrons' and holes', whose masses depend strongly on the functional, and whose real carriers often hop as small polarons."}}, "run_times": {"this_property": ["r²SCAN+rVV10 single point with band energies, 5 runs (8 atoms, 192 k-points, spin-polarised): from 12 s (bands at 9 k-points) to 36 s (bands at 295 k-points) on 16 vCPUs (Intel Xeon), summing to 1.8 min.", "BoltzTraP2, band interpolation and Boltzmann transport (8 atoms, 7 bands, 332 irreducible k-points): 5 s on 4 vCPUs (AMD EPYC).", "Together these used 29 vCPU-minutes."]}}